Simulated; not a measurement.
{"formula": "AgCl", "space_group": "Fm-3m", "property": "the band gap as a Kohn–Sham gap plus an explicit derivative discontinuity", "method": {"name": "the GLLB-SC potential, starting from the crystal as relaxed in r²SCAN", "program": "GPAW 26.7.0", "run_in": "GLLB-SC", "in_general": "Kuisma and colleagues' potential (2010) models exact exchange, and jumps when an electron is added. It runs self-consistently on the ground state's structure, in any antiferromagnetic order, without spin–orbit coupling. Against measured gaps (Tran and Blaha's list, 2017), at measured cells, ours err by 0.35 eV without bias for 29 common s–p semiconductors. They average 0.8 eV too high for 19 wide-gap insulators, and 0.9 too low for four copper(I) compounds. GPAW gives the levels and the discontinuity, and our own scripts find the band edges. Any check in JDFTx uses pseudopotentials from an atomic solver of our own, since it can't read GPAW's files."}, "values": {"band_gap_in_GLLB-SC_in_eV": 2.39, "excess_of_the_least_direct_gap_over_the_band_gap_in_GLLB-SC_in_eV": 1.86}, "structure": {"cell": {"a": 5.545}, "sites": [["Ag", "4a", 0, 0, 0], ["Cl", "4b", 0.5, 0.5, 0.5]], "relaxed_in": "r²SCAN", "starting_structure": "a measured one from the Crystallography Open Database"}, "notes_on_the_results": {"notes": ["Band gap in GLLB-SC, by GPAW, on the structure that r²SCAN gave: 2.39 eV, indirect, from L to Γ. The least direct gap is 4.26 eV, at Γ.", "The Kohn–Sham levels lie 1.61 eV apart, and the derivative discontinuity raises the empty ones by 0.78 eV.", "Band gap in r²SCAN itself, by our DFT code in the ground state: 1.48 eV, indirect, from L to Γ."]}, "run_times": {"this_calculation": ["GPAW, GLLB-SC ground state and band-edge search (2 atoms, 6×6×6 k-mesh): 20 s on 16 vCPUs (Intel Xeon)."]}}